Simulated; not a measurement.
{"formula": "CaPd2In", "space_group": "P6_3/mmc", "property": "relaxed structure and formation energy", "method": {"name": "r²SCAN", "program": "dft", "known_error": "On alloys and other crystals with few anions or none in our tests, it missed measured formation enthalpies by 0.05 eV per atom and volumes by 1.5% on average. Its competing phases and elements may have used one too. Put on one zero, their energies agreed within 0.13 meV per atom in nine of ten, but about one magnetic run in fifty ended in another state."}, "notes": ["A learned potential took the relaxation's first steps, and DFT finished it. No distortion of lower symmetry was looked for, except any that an order of spins or orbitals brings, so the crystal may be unstable against one.", "The hull is built from a list of measured and predicted phases of these elements, in the same method. Most of those were relaxed by a learned potential and then loosely by DFT, which in a few left the potential's cell as it was.", "In our tests the cohesive energies of 22 transition metals missed by 0.4 eV per atom on average, and a compound carries its elements' errors in proportion.", "The states at the Fermi level are averaged over about 0.1 eV."], "caution": "Some of these results are doubtful; see the notes after them.", "structure": {"cell": {"a": 4.581, "c": 9.104}, "sites": [["Ca", "2c", "1/3", "2/3", 0.25], ["Pd", "4f", "1/3", "2/3", 0.5773], ["In", "2a", 0, 0, 0]], "relaxed_in": "r²SCAN", "before_relaxation": {"source": "a calculated one from the Open Quantum Materials Database", "space_group": "P6_3/mmc", "cell": {"a": 4.622, "c": 9.068}, "sites": [["Ca", "2c", "1/3", "2/3", 0.25], ["Pd", "4f", "1/3", "2/3", 0.5804], ["In", "2a", 0, 0, 0]]}}, "values": {"formation_energy_eV_per_atom": -0.724, "energy_above_hull_meV_per_atom": 10, "cohesive_energy_eV_per_atom": 3.89, "band_gap_eV": 0.0, "states_at_fermi_level_per_eV_per_atom": 0.41, "unenhanced_sommerfeld_coefficient_mJ_per_K2_per_mol_of_atoms": 0.96, "density_g_per_cm3": 7.38, "volume_Å3_per_atom": 20.68, "magnetic_order": "none", "dimensions_of_bonding": 3, "is_polar": false, "nearest_neighbours_Å": {"Pd–In": 2.74, "Ca–Pd": 2.98}, "neighbours": {"Ca": "8 Pd (2 at 2.98 and 6 at 3.08 Å) and 6 In at 3.49 Å", "Pd": "3 In at 2.74 Å, 4 Ca (1 at 2.98 and 3 at 3.08 Å) and 4 Pd (3 at 3.00 and 1 at 3.14 Å)", "In": "6 Pd at 2.74 Å and 6 Ca at 3.49 Å"}, "lowest_mixture_of_other_formulas": [{"formula": "Ca2Pd3In", "space_group": "R-3m", "share_of_atoms": 0.5, "formation_energy_eV_per_atom": -0.752, "structure_is_from": "Alexandria"}, {"formula": "CaPd3In2", "space_group": "P6mm", "share_of_atoms": 0.5, "formation_energy_eV_per_atom": -0.715, "structure_is_from": "our own calculations"}], "energy_above_that_mixture_meV_per_atom": 10}, "notes_on_the_results": {"notes": ["The formation energy is relative to fcc Ca, fcc Pd (ferromagnetic in r²SCAN, unlike the real metal; the moments lower it by about 10 meV per atom) and tetragonal In.", "Learned potentials relaxed some other structures of this formula and put them higher, and DFT didn't calculate them, so one may still be lower. The nearest is in space group Fm-3m, and is estimated to lie about 40 meV per atom higher.", "The relaxed crystal is itself among the listed phases, one from OQMD.", "No lower state came from starting with parallel spins."]}, "run_times": {"relaxation_and_ground_state": ["The learned potential PET-MAD, first guess at the structure, which DFT may not use (8 atoms): 14 s on 4 vCPUs (AMD EPYC).", "r²SCAN single point, 5 runs (8 atoms): from 9 s (75 k-points, spin-polarised) to 16 s (726 k-points) on 4 vCPUs (AMD EPYC), summing to 64 s.", "r²SCAN relaxation (8 atoms, 256 k-points, 6 steps): 18 s on 4 vCPUs (AMD EPYC).", "r²SCAN relaxation (8 atoms, 726 k-points, 5 steps): 12 s on 16 vCPUs (AMD EPYC).", "r²SCAN single point with band energies (8 atoms, 405 k-points, bands at 128 k-points): 24 s on 4 vCPUs (AMD EPYC).", "Together these used 11 vCPU-minutes."]}}